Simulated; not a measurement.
{"formula": "CmHAt2", "space_group": "P6_3/mmc", "property": "one free layer's structure and bands, and the energy to peel it off the crystal", "method": {"name": "r²SCAN+rVV10, with HSE06 for the gap that is marked so", "program": "dft", "known_error": "Layers with moments or a Hubbard U are all but untested against measurement, and in our tests of r²SCAN+rVV10 on others its exfoliation energies lay within the wide scatter of measurements for three crystals and 35% under the one measurement for a fourth, the gaps of 11 monolayers were on average a fifth narrower than tunnelling spectra give on a substrate (which itself narrows them), and the ionisation energies of three dichalcogenides were within 0.15 eV of the usual values on a substrate, so that with the narrow gaps their affinities came out 0.4 to 0.6 eV too large, while wide-gap BN's ionisation energy was 1.5 eV too small. Those tests were all without HSE06."}, "notes": ["The gap is called direct or indirect in the zone of the layer's magnetic cell.", "X lies along the layer's a, and Y along its b.", "The layer's other figures leave out spin–orbit coupling.", "The free layer keeps the order of spins that it has within the crystal, and no other was tried.", "The layer was relaxed with about 14 Å of vacuum between its images, keeping its symmetry, and wasn't tested for distortions or unstable vibrations. Its cell is converged to about 0.3% by its stress, with any steps made between relaxations in fixed cells.", "The space group and the ground state are the bulk crystal's, as are the sizes of the errors in the later notes, though their warnings about the method hold for the layer too.", "The remaining notes are on the crystal's structure and ground state.", "Nearly all the compounds of At and Cm from which the hull is built are copies of like elements' compounds, so a missing competing phase is likelier than usual.", "Spin–orbit coupling, left out unless a result names it, is strong in At. In our r²SCAN tests it raised four astatides' formation energies by 0.2 eV per At atom, lowered KAtF₄'s by as much, and narrowed the astatides' gaps by up to 0.9 eV.", "The gap in r²SCAN+rVV10 is typically 20 to 30% too narrow, by our tests.", "With spin–orbit coupling a gap in r²SCAN+rVV10 is usually too narrow, so it needn't be nearer the real one than the gap without.", "r²SCAN+rVV10 can choose the wrong magnetic order, or give one to a crystal that really has none."], "caution": "Some of these results are doubtful; see the notes after them.", "structure": {"free_layer": {"layer_group_in_its_standard_setting": "p-6m2", "cell": {"a": 7.123, "b": 8.224, "gamma": 90.0}, "columns": ["element", "x", "y", "height_Å", "moment_within_its_sphere_μB"], "atoms": [["Cm", 0.3333, 0.0, 0.0, 6.44], ["Cm", 0.3333, 0.5, 0.0, -6.44], ["Cm", 0.8333, 0.25, 0.0, 6.44], ["Cm", 0.8333, 0.75, 0.0, -6.44], ["H", 0.1668, 0.25, 0.0, 0.0], ["H", 0.1668, 0.75, 0.0, 0.0], ["H", 0.6668, 0.0, 0.0, 0.0], ["H", 0.6668, 0.5, 0.0, 0.0], ["At", 0.0001, 0.0, -2.238, -0.01], ["At", 0.0001, 0.5, -2.238, 0.01], ["At", 0.5, 0.25, -2.238, -0.01], ["At", 0.5, 0.75, -2.238, 0.01], ["At", 0.0001, 0.0, 2.238, -0.01], ["At", 0.0001, 0.5, 2.238, 0.01], ["At", 0.5, 0.25, 2.238, -0.01], ["At", 0.5, 0.75, 2.238, 0.01]], "relaxed_in": "r²SCAN+rVV10"}, "bulk_crystal": {"cell": {"a": 4.112, "c": 15.984}, "sites": [["Cm", "2b", 0, 0, 0.25], ["H", "2c", "1/3", "2/3", 0.25], ["At", "4f", "1/3", "2/3", 0.61]], "relaxed_in": "r²SCAN+rVV10", "starting_structure": "a guess, made by putting other elements into another crystal's structure, with its cell estimated from like compounds, by learned potentials and a fit to DFT's volumes"}}, "values": {"exfoliation_energy_meV_per_Å2": 16.5, "exfoliation_energy_meV_per_atom": 60, "layer_band_gap_eV": 2.72, "layer_gap_is_direct": null, "layer_least_direct_gap_eV": 2.73, "layer_least_direct_gap_at": "Γ", "layer_band_gap_hse06_eV": 3.6, "layer_band_gap_with_spin_orbit_eV": 1.74, "layer_ionisation_energy_eV": 5.83, "layer_electron_affinity_eV": 3.11, "layer_magnetic_order": "antiferromagnetic", "layer_thickness_between_outermost_nuclei_Å": 4.48, "layer_strain_when_freed_percent": 0.0, "layer_spacing_in_the_crystal_Å": 7.99, "shortest_contact_between_layers_Å": 4.24}, "ground_state": {"method": "r²SCAN+rVV10", "program": "dft", "energy_above_hull_meV_per_atom": 0, "magnetic_order": "antiferromagnetic"}, "notes_on_the_results": {"notes": ["The layer's gap comes out indirect, with its valence top at Γ and its conduction bottom at Y, but by under 0.1 eV, too little for the method to settle.", "In HSE06, by the DFT code, at the same positions and without spin–orbit coupling, the layer's gap is 3.60 eV. The crystal's gap in HSE06 is 3.35 eV.", "In the DFT code's r²SCAN+rVV10, the layer's gap is 1.74 eV with spin–orbit coupling and 2.72 eV without. The edges weren't searched for, so the gap with it may be narrower. The run with the coupling was started with the spins along the layer's normal.", "The cell given is the layer's magnetic one, with 4 times the area of its chemical cell.", "The layer keeps about the crystal's gap, which suggests that its f electrons fill the same orbitals. If they don't, the exfoliation energy may be far off.", "The shortest contact between the crystal's layers is At–At, which may be partly a chemical bond, unlike those in the van der Waals crystals of our tests.", "The remaining notes are on the crystal's structure and ground state.", "The ground state's band edges weren't searched for again with spin–orbit coupling, so its gap with that may be too wide."]}, "run_times": {"this_property": ["r²SCAN+rVV10 single point, 5 runs (32 atoms, 24 k-points, spin-polarised): 98 s to 3.4 min each on 16 vCPUs (Intel Xeon), summing to 12 min.", "r²SCAN+rVV10 single point, 2 runs (16 atoms, 12 k-points, spin-polarised, cell with vacuum): 3.0 to 5.5 min each on 4 vCPUs.", "r²SCAN+rVV10 relaxation in a fixed cell, 4 runs (spin-polarised): from 2.0 min (16 atoms, 12 k-points, cell with vacuum, 2 steps) to 4.5 min (32 atoms, 24 k-points, 2 steps) on 16 vCPUs (Intel Xeon), summing to 14 min.", "r²SCAN+rVV10 single point with band energies, 5 runs (16 atoms, spin-polarised, cell with vacuum): from 1.7 min (8 k-points, bands at 14 k-points) to 6.5 min (12 k-points, bands at 37 k-points) on 16 vCPUs (Intel Xeon), summing to 19 min.", "HSE06 single point with band energies, 2 runs (spin-polarised): 7.3 min (32 atoms, 4 k-points, bands at 1 k-point) and 9.4 min (16 atoms, 9 k-points, bands at 3 k-points, cell with vacuum) on 32 vCPUs (Intel Xeon).", "r²SCAN+rVV10+SOC single point with band energies (16 atoms, 8 k-points, bands at 14 k-points, cell with vacuum): 13 min on 16 vCPUs (Intel Xeon).", "Together these used 25 vCPU-hours."]}}